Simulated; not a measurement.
{"formula": "MnGa4O8", "space_group": "C2/m", "property": "effective masses", "method": {"name": "r²SCAN+U without spin–orbit coupling or phonons, as the bare bands' conductivity masses, averaged over each edge's carriers at 300 K", "program": "The DFT code and BoltzTraP2 26.3.1"}, "notes": ["A carrier's mass is the harmonic mean over directions.", "The distance to the next band is the least at one k-point, among the states within 0.1 eV of the edge.", "A density-of-states mass is that of one band with both spins which would hold as many carriers.", "The moments are held in their order, which a real crystal may have lost at 300 K. Another order, even of nearly the same energy, can halve or double a heavy mass.", "Values are capped at 50 mₑ. A heavier mass is only rough, and the interpolation's noise can make it far too light.", "These masses can depend strongly on the U, and with the same U two codes differed by a quarter in one of our tests. Real carriers in such a crystal may hop as small polarons, which are left out.", "Coordinates of k are in the reciprocal axes of the conventional cell.", "The remaining notes are on the crystal's structure and ground state.", "In our tests on oxides, the gap in r²SCAN with a U missed measured ones by 0.5 eV on average, and was about as often too wide as too narrow.", "r²SCAN+U can choose the wrong magnetic order, or give one to a crystal that really has none."], "caution": "Some of these results are doubtful; see the notes after them.", "structure": {"cell": {"a": 12.173, "b": 3, "c": 9.39, "beta": 124.56}, "sites": [["Mn", "2a", 0, 0, 0], ["Ga", "4i", 0.2415, 0, 0.6395], ["Ga", "4i", 0.4647, 0, 0.2835], ["O", "4i", 0.1104, 0, 0.6968], ["O", "4i", 0.1601, 0, 0.2186], ["O", "4i", 0.3543, 0, 0.5368], ["O", "4i", 0.4398, 0, 0.07]], "relaxed_in": "r²SCAN+U (U = 1.7 eV on Mn)", "starting_structure": "a calculated one, made by putting other elements into a structure from the Materials Project or the Crystallography Open Database and relaxing it with the learned potential PET-OMat"}, "values": {"electron_mass_mₑ": 8.8, "electron_masses_by_direction_mₑ": {"along b": 3.2, "at 4° from a": 43, "at 4° from the normal to the ab plane": "over 50"}, "electron_density_of_states_mass_mₑ": 9.7, "effective_density_of_conduction_states_at_300_K_per_cm3": 7.6e+20, "conduction_bottom_at": "near k = (0.98, 0.35, −0.53)", "distance_to_the_next_conduction_band_of_its_spin_eV": 0.94, "distance_to_the_conduction_bottom_of_the_other_spin_eV": 0.89, "hole_mass_mₑ": 5.6, "hole_masses_by_direction_mₑ": {"at 12° from the normal to the ab plane": 2.9, "along b": 6.7, "at 12° from a": 22}, "hole_density_of_states_mass_mₑ": 7.4, "effective_density_of_valence_states_at_300_K_per_cm3": 5.1e+20, "valence_top_at": "Γ", "distance_to_the_next_valence_band_of_its_spin_eV": 0.18, "distance_to_the_valence_top_of_the_other_spin_eV": 0.01}, "ground_state": {"method": "r²SCAN+U", "program": "dft", "energy_above_hull_meV_per_atom": 4, "magnetic_order": "ferromagnetic", "kind_of_order_is_decided_in_this_method": false}, "notes_on_the_results": {"notes": ["Electrons, whose edge lies at a point near k = (0.98, 0.35, −0.53): 3.20 mₑ along b, 43.4 at 4° from a and 290 at 4° from the normal to the ab plane, with a harmonic mean of 8.84. Their density-of-states mass, that of one band with both spins which would hold as many carriers as all their valleys do, is 9.69 mₑ. At the edge's own wavevector, the next band of its spin lies 1.14 eV higher. Among the states within 0.1 eV of the edge, that vertical distance falls to about 0.94 eV. The other spin's edge lies about 0.89 eV higher.", "The remaining notes are on the crystal's structure and ground state.", "The magnetic order is undecided, since the lowest states are too close to rank with confidence."], "on_the_method": {"known_error": "We have no test on magnets or on bands as narrow as its electrons' and holes', whose masses depend strongly on the functional and the U, and whose real carriers often hop as small polarons."}}, "run_times": {"this_property": ["r²SCAN+U single point with band energies, 6 runs (13 atoms, 320 k-points, spin-polarised): from 13 s (bands at 2 k-points) to 25 s (bands at 302 k-points) on 16 vCPUs (AMD EPYC), summing to 2.0 min.", "BoltzTraP2, band interpolation and Boltzmann transport (13 atoms, 7 bands, 641 irreducible k-points): 11 s on 4 vCPUs (AMD EPYC).", "Together these used 33 vCPU-minutes."]}}